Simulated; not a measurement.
{"formula": "Tb2Co2I", "space_group": "P6_3/mmc", "property": "shifts of the vibrations at Γ with pressure", "method": {"name": "harmonic modes at Γ, from force constants by displacements in r²SCAN, in cells with 2% less and more volume, with the shape and atoms relaxed, in the same magnetic order", "program": "Our DFT code, with our own scripts for the modes and their slopes", "known_error": "In our only test on a metal, Sb, the slope was nearly twice the measured one, while in 14 insulators without moments, half of 62 measured slopes, all under 10 cm⁻¹ per GPa, were met within 0.4."}, "notes": ["A Grüneisen parameter is −d ln ν/d ln V, and a slope is that times the frequency over the bulk modulus, both at zero pressure and 0 K.", "Under 50 cm⁻¹ neither a Grüneisen parameter nor a slope counts as a value, since a small error in the forces can change them much.", "In our tests, two codes' Grüneisen parameters differed by up to 0.15 for lines above 170 cm⁻¹, and mostly by up to 0.4 for those from 90 to 150, and none under 90 was compared. For a line near 90 cm⁻¹ that pressure softens fast, they were −5.9 and −4.4.", "In our tests on 20 non-magnetic metals in r²SCAN, 1.5 times the k-points along each axis changed the highest line's Grüneisen parameter by 3% or less in 18, and by 10 and 14% in the other two.", "The k-points can move a metal's low modes far: in our tests a denser mesh raised one by half in one metal, and made a large imaginary one real in another.", "Our tests of these vibrations against measurement had no crystal with a partly filled 4f shell in the core.", "The values leave out spin–orbit coupling.", "The remaining notes are on the crystal's structure and ground state.", "Tb is calculated as trivalent, with its 4f electrons held in the core, so their moment and levels are left out. Its PAW file is pslibrary's, regenerated with an added f projector that was set by agreement with VASP.", "The ground state's values with spin–orbit coupling are our DFT code's without it, plus the changes that VASP finds in r²SCAN, since our DFT code can't add it with our PAW files that hold 4f electrons in the core.", "r²SCAN can give a metal moments that are too large, or that the real one lacks, and can choose the wrong order."], "caution": "Some of these results are doubtful; see the notes after them.", "structure": {"cell": {"a": 3.988, "c": 16.987}, "sites": [["Tb", "4e", 0, 0, 0.105], ["Co", "4f", "1/3", "2/3", 0.5041], ["I", "2c", "1/3", "2/3", 0.25]], "relaxed_in": "r²SCAN", "starting_structure": "a calculated one from the Materials Project"}, "values": {"highest_mode_slope_cm-1_per_GPa": -0.2, "highest_mode_gruneisen_parameter": -0.04, "least_gruneisen_parameter_of_modes_from_50_cm-1": -0.04, "modes": [{"frequency_cm-1": 28, "symmetry": "E2u", "allowed_in": "neither Raman nor infrared", "gruneisen_parameter": null, "slope_cm-1_per_GPa": null, "kinetic_energy_and_motion": "Tb 72%, Co 28%"}, {"frequency_cm-1": 40, "symmetry": "E2g", "allowed_in": "Raman", "gruneisen_parameter": null, "slope_cm-1_per_GPa": null, "kinetic_energy_and_motion": "I 58%, Tb 42%"}, {"frequency_cm-1": 55, "symmetry": "B2u", "allowed_in": "neither Raman nor infrared", "gruneisen_parameter": 2.3, "slope_cm-1_per_GPa": 2.1, "kinetic_energy_and_motion": "Tb 76%, Co 24%; stretches Tb–I"}, {"frequency_cm-1": 56, "symmetry": "E1g", "allowed_in": "Raman", "gruneisen_parameter": 2.1, "slope_cm-1_per_GPa": 2.0, "kinetic_energy_and_motion": "Tb 100%"}, {"frequency_cm-1": 61, "symmetry": "E1u", "allowed_in": "infrared", "gruneisen_parameter": 4.0, "slope_cm-1_per_GPa": 4.1, "kinetic_energy_and_motion": "I 77%; stretches Tb–I"}, {"frequency_cm-1": 67, "symmetry": "E2g", "allowed_in": "Raman", "gruneisen_parameter": 3.2, "slope_cm-1_per_GPa": 3.6, "kinetic_energy_and_motion": "Tb 58%, I 42%; stretches Tb–I"}, {"frequency_cm-1": 80, "symmetry": "B1g", "allowed_in": "neither Raman nor infrared", "gruneisen_parameter": 2.9, "slope_cm-1_per_GPa": 3.9, "kinetic_energy_and_motion": "I 95%; stretches Tb–I"}, {"frequency_cm-1": 88, "symmetry": "A2u", "allowed_in": "infrared", "gruneisen_parameter": 4.5, "slope_cm-1_per_GPa": 6.8, "kinetic_energy_and_motion": "I 75%, Tb 24%; stretches Tb–I"}, {"frequency_cm-1": 115, "symmetry": "B1g", "allowed_in": "neither Raman nor infrared", "gruneisen_parameter": 1.4, "slope_cm-1_per_GPa": 2.6, "kinetic_energy_and_motion": "Tb 77%, Co 19%; stretches Tb–I"}, {"frequency_cm-1": 122, "symmetry": "A1g", "allowed_in": "Raman", "gruneisen_parameter": 0.0, "slope_cm-1_per_GPa": 0.1, "kinetic_energy_and_motion": "Co 74%, Tb 26%"}, {"frequency_cm-1": 123, "symmetry": "E2u", "allowed_in": "neither Raman nor infrared", "gruneisen_parameter": 1.2, "slope_cm-1_per_GPa": 2.6, "kinetic_energy_and_motion": "Co 72%, Tb 28%"}, {"frequency_cm-1": 124, "symmetry": "E1u", "allowed_in": "infrared", "gruneisen_parameter": 1.2, "slope_cm-1_per_GPa": 2.6, "kinetic_energy_and_motion": "Co 71%, Tb 29%"}, {"frequency_cm-1": 132, "symmetry": "B1g", "allowed_in": "neither Raman nor infrared", "gruneisen_parameter": 0.4, "slope_cm-1_per_GPa": 1.0, "kinetic_energy_and_motion": "Co 81%, Tb 18%"}, {"frequency_cm-1": 138, "symmetry": "A1g", "allowed_in": "Raman", "gruneisen_parameter": 0.3, "slope_cm-1_per_GPa": 0.8, "kinetic_energy_and_motion": "Tb 74%, Co 26%"}, {"frequency_cm-1": 163, "symmetry": "B2u", "allowed_in": "neither Raman nor infrared", "gruneisen_parameter": 0.5, "slope_cm-1_per_GPa": 1.5, "kinetic_energy_and_motion": "Co 76%, Tb 24%"}, {"frequency_cm-1": 165, "symmetry": "A2u", "allowed_in": "infrared", "gruneisen_parameter": 0.5, "slope_cm-1_per_GPa": 1.5, "kinetic_energy_and_motion": "Co 78%, Tb 20%"}, {"frequency_cm-1": 264, "symmetry": "E1g", "allowed_in": "Raman", "gruneisen_parameter": 0.07, "slope_cm-1_per_GPa": 0.3, "kinetic_energy_and_motion": "Co 100%"}, {"frequency_cm-1": 264, "symmetry": "E2g", "allowed_in": "Raman", "gruneisen_parameter": -0.04, "slope_cm-1_per_GPa": -0.2, "kinetic_energy_and_motion": "Co 100%"}], "bulk_modulus_GPa": 59, "percent_change_of_axes_for_1_percent_of_volume": {"a": 0.28, "c": 0.43}}, "ground_state": {"method": "r²SCAN", "program": "our DFT code", "energy_above_hull_meV_per_atom": 0, "magnetic_order_without_4f_moments": "ferromagnetic", "kind_of_order_is_decided_in_this_method": false}, "notes_on_the_results": {"notes": ["If it's really a metal, free electrons largely hide the infrared lines.", "A separate calculation of its harmonic spectrum, by frozen waves, found no imaginary mode at its own wavevectors.", "The remaining notes are on the crystal's structure and ground state.", "The magnetic order is undecided, since the lowest states are too close to rank with confidence."]}, "run_times": {"this_property": ["Our DFT code, r²SCAN relaxation in a fixed cell, 5 runs (10 atoms, 441 k-points, spin-polarised): from 16 s (2 steps) to 45 s (4 steps) on 16 vCPUs (AMD EPYC), summing to 2.6 min.", "Our DFT code, r²SCAN finite-difference Γ-point phonons with their ground state, 3 runs (10 atoms, 441 k-points, spin-polarised): 6.3 to 11 min each on 16 vCPUs, summing to 27 min.", "Together these used 7.8 vCPU-hours."]}}